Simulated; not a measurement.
{"material": "amorphous Ga₀.₈Ge₀.₂O₁.₆ on Si", "family": "amorphous insulators on silicon, germanium and other cubic channels", "design": {"channel": "Si", "host": "Ga", "guest": "Ge", "share": 0.2, "nitrogen": 0}, "what": "one cell of amorphous Ga₀.₈Ge₀.₂O₁.₆", "formula": "Ga36Ge9O72", "method": "Quenched from the melt with the learned potential PET-MAD, which also gave the vibrations, and relaxed with its cell in r²SCAN (our DFT code). The gap with vibrations is from one snapshot, so its difference from the gap at rest is noisy. A gap is at Γ. It passes over one filled level for every 20 anions, and up to as many empty ones that are spread over fewer than ten atoms. The optical permittivity is from r²SCAN in VASP.", "check_against_measurements": {"summary": "This method failed its check, against internal photoemission from one group on 12 channels and photoemission from seven groups on silicon. Between channels, a change in the insulator's conduction edge over the channel's valence edge was 0.68 eV off (root mean square), where 0.5 was allowed and predicting no change gives 0.70. A change of insulator was 0.69 eV off for electrons, against 0.64, and 0.87 for holes, against 0.92. Without silica, both were about twice as far off as predicting no change. Against internal photoemission, the conduction edges of insulators other than silica lay 0.5 eV too low on silicon, on average, and 0.5 eV too high on germanium. Barriers for holes were 0.7 eV too high on average, and Al₂O₃'s and HfO₂'s on silicon 0.9 to 2.3 eV too high. Nine of the alloy channels weren't compared, SiGe among them. The channel's gap, which the barrier for electrons subtracts, is unchecked, as are the density, the permittivity and the bonds.", "properties": {}}, "caveats": ["By our own rule, a cell is partly crystallised if its cations' strongest Bragg peak is over half a perfect crystal's. Glassy ones have 0.15 to 0.4 of it, and some lie between.", "The hybrid's gaps of these glasses can miss those of real films by about 2 eV either way. Silica's is 9.9 eV against a measured 8.9 (Afanas'ev and Stesmans, 2000)."], "quench_ps": 14.7, "partly_crystallised": false, "density_g_cm3": 4.863, "optical_permittivity_zz": 3.314, "gap_ev": {"r2scan": 2.525, "hse06": 3.676, "dielectric_dependent_pbe0": 4.937, "dielectric_dependent_pbe0_with_vibrations": 4.549}, "cations": {"Ga": {"anions_around": 4.694, "median_bond_angstrom": 1.909}, "Ge": {"anions_around": 4.222, "median_bond_angstrom": 1.766}}, "largest_force_left_ev_angstrom": 0.035, "structure_from_learned_potential": {"lattice_angstrom": [[11.404, 0.0, 0.0], [0.0, 11.404, 0.0], [0.0, 0.0, 11.404]], "sites_fractional": [["O", 0.4576, 0.7734, 0.5081], ["O", 0.1121, 0.6839, 0.7921], ["O", 0.0627, 0.1404, 0.3741], ["O", 0.4897, 0.7033, 0.2746], ["Ga", 0.5643, 0.0477, 0.2117], ["O", 0.1175, 0.0164, 0.1566], ["O", 0.1432, 0.2679, 0.7587], ["Ga", 0.1775, 0.3771, 0.3277], ["Ga", 0.6537, 0.6876, 0.2935], ["Ga", 0.5199, 0.6997, 0.7957], ["O", 0.7653, 0.3623, 0.2918], ["Ga", 0.0466, 0.1551, 0.2073], ["Ga", 0.358, 0.809, 0.9872], ["O", 0.7093, 0.0952, 0.2647], ["Ga", 0.2286, 0.2545, 0.6083], ["O", 0.6722, 0.9701, 0.5952], ["Ga", 0.0109, 0.8854, 0.1367], ["Ga", 0.1142, 0.4291, 0.8019], ["Ga", 0.062, 0.4421, 0.0956], ["Ga", 0.2126, 0.076, 0.4176], ["O", 0.8652, 0.6151, 0.9163], ["O", 0.9415, 0.8073, 0.8315], ["O", 0.6893, 0.5045, 0.1164], ["O", 0.7271, 0.8527, 0.896], ["Ga", 0.1733, 0.5225, 0.524], ["Ga", 0.9759, 0.6013, 0.3252], ["O", 0.4723, 0.4706, 0.0118], ["O", 0.644, 0.7695, 0.7103], ["O", 0.9134, 0.9744, 0.0277], ["O", 0.2872, 0.6636, 0.9497], ["O", 0.5509, 0.0014, 0.8102], ["Ga", 0.2753, 0.6971, 0.7813], ["O", 0.3344, 0.368, 0.2944], ["Ge", 0.3412, 0.8631, 0.5558], ["Ge", 0.6077, 0.3166, 0.6248], ["O", 0.0546, 0.5033, 0.9443], ["Ga", 0.439, 0.8419, 0.213], ["Ga", 0.3849, 0.4683, 0.658], ["O", 0.7517, 0.2728, 0.6704], ["O", 0.925, 0.3604, 0.4897], ["O", 0.1684, 0.3501, 0.4938], ["O", 0.7274, 0.7449, 0.1667], ["O", 0.799, 0.0179, 0.7635], ["O", 0.4048, 0.8094, 0.8263], ["O", 0.0617, 0.0198, 0.8056], ["Ga", 0.0203, 0.7511, 0.6737], ["Ge", 0.616, 0.5027, 0.9768], ["O", 0.5523, 0.1744, 0.6431], ["O", 0.0982, 0.3143, 0.1967], ["O", 0.945, 0.4228, 0.763], ["O", 0.059, 0.7419, 0.2915], ["O", 0.2446, 0.8002, 0.6503], ["Ge", 0.4615, 0.0711, 0.7076], ["Ga", 0.0217, 0.6774, 0.9298], ["Ge", 0.818, 0.0325, 0.1629], ["O", 0.8295, 0.5991, 0.3851], ["Ge", 0.0515, 0.0284, 0.6499], ["O", 0.2409, 0.9104, 0.4385], ["O", 0.4266, 0.003, 0.1393], ["O", 0.9415, 0.5195, 0.188], ["O", 0.546, 0.4411, 0.675], ["Ga", 0.3193, 0.5176, 0.0085], ["Ga", 0.7742, 0.1087, 0.619], ["O", 0.8955, 0.1674, 0.1657], ["Ga", 0.7875, 0.7144, 0.8164], ["O", 0.2922, 0.8068, 0.152], ["O", 0.8621, 0.6991, 0.6626], ["O", 0.3562, 0.3104, 0.6954], ["O", 0.6231, 0.3271, 0.4681], ["O", 0.5244, 0.1986, 0.2863], ["O", 0.7051, 0.4127, 0.8913], ["O", 0.2759, 0.1279, 0.2651], ["O", 0.5946, 0.5616, 0.3861], ["O", 0.0207, 0.893, 0.5911], ["Ga", 0.208, 0.0418, 0.8736], ["Ga", 0.8628, 0.4517, 0.9014], ["Ga", 0.6868, 0.2225, 0.3563], ["Ga", 0.946, 0.2063, 0.4652], ["O", 0.8958, 0.3676, 0.0409], ["O", 0.5282, 0.9343, 0.3309], ["Ga", 0.1947, 0.6867, 0.1944], ["Ga", 0.6618, 0.8289, 0.0491], ["O", 0.2011, 0.5002, 0.6837], ["Ga", 0.8616, 0.3947, 0.6304], ["O", 0.504, 0.8027, 0.0596], ["Ga", 0.7793, 0.6659, 0.5313], ["O", 0.7921, 0.1505, 0.4613], ["O", 0.2548, 0.4074, 0.9107], ["O", 0.6268, 0.6402, 0.9014], ["Ga", 0.4256, 0.63, 0.4063], ["Ge", 0.3809, 0.2287, 0.3294], ["O", 0.9445, 0.1324, 0.6161], ["Ga", 0.5878, 0.8847, 0.4761], ["O", 0.2405, 0.1631, 0.9799], ["O", 0.1054, 0.515, 0.3687], ["Ge", 0.8145, 0.428, 0.1583], ["O", 0.0659, 0.7482, 0.0689], ["O", 0.1759, 0.0928, 0.5862], ["O", 0.2534, 0.9334, 0.9753], ["O", 0.4037, 0.6029, 0.7432], ["Ga", 0.1506, 0.7667, 0.4263], ["O", 0.3454, 0.529, 0.5086], ["O", 0.079, 0.6688, 0.5346], ["O", 0.8997, 0.9298, 0.2438], ["Ga", 0.2734, 0.0465, 0.1073], ["O", 0.3349, 0.1801, 0.4707], ["Ga", 0.2862, 0.264, 0.848], ["Ga", 0.9051, 0.9557, 0.8735], ["O", 0.2711, 0.684, 0.3539], ["O", 0.4318, 0.9825, 0.5851], ["O", 0.6959, 0.7711, 0.4402], ["Ge", 0.6696, 0.922, 0.7544], ["O", 0.7533, 0.5063, 0.5765], ["O", 0.3304, 0.1048, 0.7794], ["O", 0.6795, 0.9876, 0.0919], ["O", 0.206, 0.5314, 0.1356], ["Ga", 0.7146, 0.4625, 0.4206]]}, "structure_after_r2scan": {"lattice_angstrom": [[11.368, -0.199, -0.048], [-0.199, 11.724, 0.208], [-0.048, 0.208, 11.065]], "sites_fractional": [["O", 0.4665, 0.7839, 0.5069], ["O", 0.1047, 0.6995, 0.7888], ["O", 0.0682, 0.1381, 0.3712], ["O", 0.4991, 0.7096, 0.2731], ["Ga", 0.5745, 0.0525, 0.2042], ["O", 0.1231, 0.0042, 0.1664], ["O", 0.1413, 0.2726, 0.7587], ["Ga", 0.1902, 0.3913, 0.3187], ["Ga", 0.6646, 0.692, 0.2968], ["Ga", 0.5097, 0.7063, 0.7909], ["O", 0.7615, 0.3729, 0.2969], ["Ga", 0.0672, 0.1538, 0.1992], ["Ga", 0.3473, 0.8036, 0.9731], ["O", 0.7176, 0.1303, 0.2272], ["Ga", 0.2342, 0.2512, 0.6094], ["O", 0.6637, 0.9788, 0.5911], ["Ga", 0.0075, 0.8763, 0.1589], ["Ga", 0.1095, 0.4261, 0.8092], ["Ga", 0.0572, 0.4483, 0.1023], ["Ga", 0.2163, 0.0751, 0.4194], ["O", 0.8622, 0.6124, 0.9218], ["O", 0.931, 0.8055, 0.8279], ["O", 0.6867, 0.5189, 0.124], ["O", 0.7251, 0.8504, 0.895], ["Ga", 0.1841, 0.5112, 0.5264], ["Ga", 0.9814, 0.6103, 0.3516], ["O", 0.4675, 0.475, 0.0167], ["O", 0.6304, 0.7816, 0.7043], ["O", 0.9139, 0.9588, 0.0333], ["O", 0.2831, 0.6547, 0.9425], ["O", 0.5447, 0.9921, 0.8198], ["Ga", 0.2622, 0.6686, 0.7641], ["O", 0.3463, 0.3691, 0.2869], ["Ge", 0.346, 0.8613, 0.5523], ["Ge", 0.6099, 0.3049, 0.6285], ["O", 0.0565, 0.5115, 0.9458], ["Ga", 0.4474, 0.843, 0.2019], ["Ga", 0.4099, 0.4655, 0.6566], ["O", 0.7543, 0.2603, 0.6695], ["O", 0.9474, 0.3478, 0.4951], ["O", 0.1862, 0.3527, 0.4917], ["O", 0.7338, 0.7464, 0.1611], ["O", 0.7942, 0.0174, 0.7648], ["O", 0.3837, 0.8012, 0.8022], ["O", 0.0547, 0.0161, 0.8068], ["Ga", 0.9999, 0.7472, 0.6695], ["Ge", 0.6118, 0.5084, 0.9807], ["O", 0.5428, 0.172, 0.6546], ["O", 0.1024, 0.3196, 0.1972], ["O", 0.9412, 0.4139, 0.7706], ["O", 0.0628, 0.7521, 0.296], ["O", 0.244, 0.7594, 0.6062], ["Ge", 0.4532, 0.0662, 0.7202], ["Ga", 0.019, 0.6797, 0.9324], ["Ge", 0.8284, 0.0371, 0.1559], ["O", 0.8211, 0.6025, 0.375], ["Ge", 0.0492, 0.0207, 0.6462], ["O", 0.2453, 0.9163, 0.4351], ["O", 0.431, 0.0019, 0.1405], ["O", 0.9495, 0.5293, 0.2021], ["O", 0.5638, 0.4309, 0.6778], ["Ga", 0.314, 0.5166, 0.016], ["Ga", 0.7745, 0.1056, 0.6138], ["O", 0.9213, 0.1611, 0.1381], ["Ga", 0.7768, 0.7118, 0.8243], ["O", 0.299, 0.7991, 0.1443], ["O", 0.8429, 0.689, 0.6685], ["O", 0.3544, 0.321, 0.7035], ["O", 0.6139, 0.3204, 0.4666], ["O", 0.5246, 0.1931, 0.2859], ["O", 0.6965, 0.4167, 0.9006], ["O", 0.2775, 0.1325, 0.2596], ["O", 0.5946, 0.5736, 0.4072], ["O", 0.0293, 0.8877, 0.5873], ["Ga", 0.1996, 0.045, 0.8767], ["Ga", 0.8555, 0.4549, 0.903], ["Ga", 0.6843, 0.2282, 0.3456], ["Ga", 0.9495, 0.2017, 0.4548], ["O", 0.8901, 0.3827, 0.0537], ["O", 0.55, 0.9342, 0.3225], ["Ga", 0.1921, 0.6903, 0.1988], ["Ga", 0.6618, 0.8343, 0.0501], ["O", 0.1879, 0.5187, 0.6919], ["Ga", 0.8691, 0.3801, 0.6279], ["O", 0.5019, 0.8085, 0.0415], ["Ga", 0.7726, 0.6511, 0.5285], ["O", 0.789, 0.1547, 0.4501], ["O", 0.2459, 0.4024, 0.9246], ["O", 0.6236, 0.6403, 0.8922], ["Ga", 0.427, 0.6432, 0.4096], ["Ge", 0.3835, 0.2313, 0.3261], ["O", 0.942, 0.1169, 0.6053], ["Ga", 0.6039, 0.882, 0.4711], ["O", 0.2315, 0.1585, 0.9881], ["O", 0.1134, 0.5187, 0.374], ["Ge", 0.8158, 0.4521, 0.1675], ["O", 0.0646, 0.7499, 0.0722], ["O", 0.1756, 0.0927, 0.5905], ["O", 0.2607, 0.9354, 0.9693], ["O", 0.4076, 0.5928, 0.7447], ["Ga", 0.1534, 0.768, 0.444], ["O", 0.3546, 0.5291, 0.5102], ["O", 0.0404, 0.667, 0.5208], ["O", 0.8953, 0.9388, 0.2579], ["Ga", 0.2764, 0.0353, 0.1106], ["O", 0.3372, 0.1826, 0.4727], ["Ga", 0.2799, 0.2671, 0.8581], ["Ga", 0.8998, 0.9473, 0.8751], ["O", 0.272, 0.6919, 0.3616], ["O", 0.4128, 0.9856, 0.5972], ["O", 0.7085, 0.7732, 0.4423], ["Ge", 0.6629, 0.9235, 0.7549], ["O", 0.7663, 0.4897, 0.5711], ["O", 0.3263, 0.1141, 0.786], ["O", 0.6848, 0.9855, 0.0913], ["O", 0.2065, 0.5345, 0.1492], ["Ga", 0.6975, 0.4592, 0.4212]]}, "run_times": ["r²SCAN and HSE06 on the channel's crystal in our DFT code (8 atoms): 26 s on 16 vCPUs (Intel Xeon).", "melt, quench and vibrations of the glass with PET-MAD, 6 runs (117 atoms): 2,057 to 2,194 s each on 4 vCPUs (AMD EPYC).", "r²SCAN relaxation of the glass in our DFT code, 6 runs (117 atoms): 357 to 441 s each on 16 vCPUs (Intel Xeon).", "levels of the glass in our DFT code, once with HSE06 and twice with dielectric-dependent PBE0, 6 runs (117 atoms): 506 to 1,132 s each on 16 vCPUs (Intel Xeon).", "melt and quench of the insulator on the channel with PET-MAD, 10 runs (234 atoms): 721 to 1,698 s each on 16 vCPUs (AMD EPYC, Intel Xeon).", "r²SCAN relaxation of the stack in our DFT code, 10 runs (234 atoms): 121 to 409 s each on 16 vCPUs (AMD EPYC, Intel Xeon)."]}